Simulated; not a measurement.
{"formula": "LaIrC", "space_group": "P4_2/mmc", "property": "electric field gradients and quadrupole couplings", "method": {"name": "r²SCAN", "program": "dft", "known_error": "These runs use's own PAW data, which differ from the ground state's."}, "notes": ["The gradients are for atoms at rest. Vzz is the tensor's principal value of largest size. A coupling is the size of eQVzz/h, for the isotope's tabulated quadrupole moment Q (Stone, IAEA, INDC(NDS)-0833, 2021).", "Spin–orbit coupling is left out, which can move the gradients at and beside Ir. In our tests it moved some heavy elements' by next to nothing, and Bi's in Bi₂Se₃ by over half."], "caution": "Some of these results are doubtful; see the notes after them.", "structure": {"cell": {"a": 3.855, "c": 7.719}, "sites": [["La", "2e", 0, 0, 0.25], ["Ir", "2b", 0.5, 0.5, 0], ["C", "2c", 0, 0.5, 0]], "relaxed_in": "r²SCAN", "starting_structure": "a calculated one, made by putting other elements into a structure from the Materials Project or the Crystallography Open Database and relaxing it with the learned potential PET-OMat"}, "values": {"sites": {"La": {"Vzz_1e21_V_per_m2": -7.69, "asymmetry": 0.0, "isotope": "139La", "quadrupole_coupling_size_MHz": 38.3, "highest_NQR_line_MHz": 8.21}, "Ir": {"Vzz_1e21_V_per_m2": -81.7, "asymmetry": 0.05, "Vzz_axis": "at right angles to c (towards a neighbouring C)", "isotope": "191Ir", "quadrupole_coupling_size_MHz": 1611, "highest_NQR_line_MHz": 806}, "C": {"Vzz_1e21_V_per_m2": -4.25, "asymmetry": 0.01}}}, "ground_state": {"method": "r²SCAN", "program": "dft", "energy_above_hull_meV_per_atom": 0, "magnetic_order": "none"}, "notes_on_the_results": {"notes": ["Among the atoms of Ir, Vzz lies along 2 different directions.", "By Löwdin's projections in the DFT code, Ir's d orbitals hold 7.79 electrons, and dxy + dx²−y² − (dxz + dyz)/2 − dz² is +0.72, with z along the axis of Vzz. These counts move charge from anions to cations, so they compare only between sites with like neighbours, and to about 0.03 electron. A positive imbalance makes Vzz more positive, but uneven p orbitals, which aren't counted, often outweigh it.", "The gradient at Ir is less sure than the known error says.", "At La and C, a coarser mesh of k-points may change the gradient by up to a quarter, or by 0.04 × 10²¹ V/m² where it is small."]}, "run_times": {"this_property": ["r²SCAN single point with electric field gradients (6 atoms, 3,388 k-points): 76 s on 4 vCPUs (Intel Xeon).", "r²SCAN single point with electric field gradients on a coarser k-mesh as a check (6 atoms, 1,620 k-points): 43 s on 4 vCPUs (Intel Xeon).", "r²SCAN single point (6 atoms, 810 k-points): 17 s on 4 vCPUs (AMD EPYC).", "Together these used 9.1 vCPU-minutes."]}}